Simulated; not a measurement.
{"formula": "V2Br3Cl", "space_group": "C2/m", "property": "magnetic ground state among collinear orders", "method": {"name": "r²SCAN+U+rVV10 (U = 1 eV on V)", "program": "dft", "known_error": "On oxides and halides with a U in our tests, it told rightly whether a magnet has a net moment or is an antiferromagnet in 158 of 184, missed measured ordered moments by 0.3 μB on average, and gave an order to 10 of 11 that really have none. Its competing phases and elements may have used any of our builds. Put on one zero, their energies agreed within 0.13 meV per atom in nine of ten, but about one magnetic run in fifty ended in another state."}, "notes": ["The moments are spins alone, and a site's is that within a sphere whose radius is about 0.4 of its atom's shortest bond.", "A label such as V1 counts that element's sites, in the structure's order.", "In our tests on five chlorides and bromides, the gap in r²SCAN with a U was up to 1.5 eV too narrow."], "caution": "Some of these results are doubtful; see the notes after them.", "structure": {"cell": {"a": 16.271, "b": 3.765, "c": 12.76, "beta": 130.21}, "sites": [["V", "4i", 0.2488, 0, 0.1264], ["V", "4i", 0.252, 0, 0.6277], ["Br", "4i", 0.1244, 0, 0.1906], ["Br", "4i", 0.3721, 0, 0.554], ["Br", "4i", 0.3718, 0, 0.0599], ["Cl", "4i", 0.1444, 0, 0.7053]], "relaxed_in": "r²SCAN+U+rVV10 (U = 1 eV on V)", "starting_structure": "a calculated one from the Alexandria database"}, "values": {"magnetic_order": "antiferromagnetic", "kind_of_order_is_decided_in_this_method": true, "net_moment_μB_per_formula_unit": 0.0, "site_moments_μB": {"V1": [2.51, -2.51], "V2": [2.5, -2.5]}, "list_of_orders": [{"order": "the ground state's order (spins opposed in all of the V1–V2 pairs at 3.73 Å, all of the V1–V1 pairs at 6.46 Å, half of the V1–V2 pairs at 6.50 Å and none at 6.53 Å)", "energy_meV_per_magnetic_atom": -15.3}, {"order": "spins opposed in half of the V1–V2 pairs at 3.73 Å, all of the V1–V1 pairs at 6.46 Å, 1/3 of the V1–V2 pairs at 6.50 Å and none at 6.53 Å", "energy_meV_per_magnetic_atom": -15.2}, {"order": "spins opposed in half of the V1–V2 pairs at 3.73 Å, none of the V1–V1 pairs at 6.46 Å, half of the V1–V2 pairs at 6.50 Å and none at 6.53 Å", "energy_meV_per_magnetic_atom": -15.2}, {"order": "parallel spins", "energy_meV_per_magnetic_atom": 0}]}, "ground_state": {"method": "r²SCAN+U+rVV10", "program": "dft", "energy_above_hull_meV_per_atom": 6}, "notes_on_the_results": {"notes": ["By their coarse meshes of k-points, the list's energies can be several meV off.", "Spins are opposed in all of the V1–V2 pairs at 3.67 Å and in all of the V2–V2 pairs at 3.73 Å. The spins form alternating (1 0 −1) layers, 3.2 Å apart.", "This is the lowest state found from 32 collinear starts. The list's distances and energies, per V, are from rougher runs with fewer k-points, on the structure relaxed from parallel spins. With the two compared states relaxed and with the full k-points, this state lies 23 meV per V below parallel spins. The list leaves out further states, from −15.0 up.", "By our own fit to the orders' energies, the couplings compete. So a non-collinear order, which this search leaves out, may be lower."]}}